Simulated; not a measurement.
{"formula": "KC2N3", "space_group": "P2_1/c", "property": "band gap", "method": {"name": "HSE06, without phonons or spin–orbit coupling, but for the values that name the coupling", "program": "dft", "known_error": "In our tests on crystals other than halides to which it gave 4 to 6 eV, HSE06 missed 14 measured band gaps by 0.4 eV on average, nearly always too narrow, and 28 edges of absorption by as much, either way."}, "notes": ["Coordinates of k are in the reciprocal axes of the conventional cell."], "caution": "The crystal's structure or ground state is in some doubt; see the notes after the results.", "values": {"band_gap_eV": 5.01, "gap_type": "indirect", "valence_top_at": "Γ", "conduction_bottom_at": "zone-boundary point k = (0.5, 0, 0)", "least_direct_gap_eV": 5.09, "least_direct_gap_at": "Γ", "band_gap_with_spin_orbit_eV": 5.01}, "structure": {"cell": {"a": 3.743, "b": 11.939, "c": 24.527, "beta": 94.93}, "sites": [["K", "4e", 0.0807, 0.1501, 0.0146], ["K", "4e", 0.1332, 0.5882, 0.0992], ["K", "4e", 0.3879, 0.0008, 0.2442], ["C", "4e", 0.0341, 0.7193, 0.7932], ["C", "4e", 0.2206, 0.2438, 0.2924], ["C", "4e", 0.2364, 0.6405, 0.3507], ["C", "4e", 0.2628, 0.6779, 0.8795], ["C", "4e", 0.4345, 0.0104, 0.9027], ["C", "4e", 0.4647, 0.6288, 0.9669], ["N", "4e", 0.0912, 0.6703, 0.3008], ["N", "4e", 0.1196, 0.182, 0.7557], ["N", "4e", 0.1205, 0.6394, 0.8309], ["N", "4e", 0.2935, 0.529, 0.357], ["N", "4e", 0.3239, 0.7131, 0.392], ["N", "4e", 0.327, 0.1819, 0.3273], ["N", "4e", 0.3458, 0.5979, 0.9183], ["N", "4e", 0.4266, 0.1486, 0.4876], ["N", "4e", 0.4382, 0.5547, 0.5574]], "relaxed_in": "r²SCAN", "starting_structure": "a calculated one from the Materials Project"}, "ground_state": {"method": "r²SCAN", "program": "dft", "energy_above_hull_meV_per_atom": 0, "band_gap_eV": 4.18, "magnetic_order": "none"}, "notes_on_the_results": {"notes": ["Spin–orbit coupling doesn't change the gap in r²SCAN on this structure, and so is taken not to change HSE06's.", "The remaining notes are on the crystal's structure and ground state.", "Learned potentials relaxed some other structures of this formula and put them higher, and DFT didn't calculate them, so one may still be lower."]}, "run_times": {"this_property": ["HSE06 single point with band energies (72 atoms, 6 k-points, bands at 7 k-points): 40 s on 32 vCPUs (AMD EPYC).", "r²SCAN+SOC single point with band energies (72 atoms, 10 k-points, with a search for the band edges over many further k-points): 66 s on 16 vCPUs (AMD EPYC).", "Together these used 39 vCPU-minutes.", "Of these, the runs added for a study of the band edges with spin–orbit coupling (methods run: r²SCAN+SOC) used 18 vCPU-minutes.", "A calculation may also rest on runs that weren't added for it."]}}